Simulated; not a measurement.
{"formula": "In3AsP2", "space_group": "Cc", "property": "point defect", "of": {"defect": "P vacancy", "site": ["P", "4a", 0.3825, 0.417, 0.1282]}, "method": {"name": "HSE06 supercell at one k-point, with the atoms held where r²SCAN+rVV10 left them after a search in PBEsol, and corrected for its size", "program": "VASP 6.6.1, with our DFT code for the band gap and the permittivities, and pydefect 0.10.1 for the correction", "known_error": "Seven anion vacancies' levels were 0.5 eV from measured ones on average."}, "notes": ["VASP then ran HSE06 on six of the defect's structures and on the perfect cell, with the atoms held. Those are the states that were stable in r²SCAN or might become so, and the hybrid hasn't tested any other charge. The valence-band top is the perfect cell's highest level, moved by r²SCAN's step from its k-point to the true top, and the gap of 1.1 eV is HSE06's by our DFT code."], "caution": "Some of these results are doubtful; see the notes after them.", "values": {"host_band_gap_eV": 1.07, "stable_charges": [3, 1, -1], "transition_levels": [{"charges": "+3/+1", "above_valence_band_eV": 0.12, "below_conduction_band_eV": 0.95}, {"charges": "+1/-1", "above_valence_band_eV": 0.88, "below_conduction_band_eV": 0.19}]}, "structure": {"cell": {"a": 7.286, "b": 12.624, "c": 7.284, "beta": 109.45}, "sites": [["In", "4a", 0, 0.083, 0], ["In", "4a", 0.0097, 0.2459, 0.5008], ["In", "4a", 0.0118, 0.4124, 0.0086], ["As", "4a", 0.3821, 0.0842, 0.1275], ["P", "4a", 0.3819, 0.2517, 0.6285], ["P", "4a", 0.3825, 0.417, 0.1282]], "relaxed_in": "r²SCAN+rVV10", "starting_structure": "a calculated one from the Alexandria database"}, "ground_state": {"method": "r²SCAN+rVV10", "program": "our DFT code", "energy_above_hull_meV_per_atom": 2, "magnetic_order": "none"}, "notes_on_the_results": {"notes": ["Charges from +3 to −3 were calculated, in a supercell of 48 atoms whose images lie 11.1 Å apart. There, at one mean-value k-point, away from Γ, VASP relaxed 23 defect structures with PBEsol, and then, with r²SCAN+rVV10, the best at each charge that the defect held. A relaxation stops, often at its first step in the second functional, once it is predicted to gain under 4 meV more in the first or 8 meV in the second, and that gain is counted. One that runs out of steps may have up to 50 meV left. The size correction (after Kumagai and Oba) uses a static permittivity of 13.4. Of two sites it is on the one that is lowest at a charge of +3, by 0.02 eV in PBEsol. Its other charges were started only there, and on another site its levels may differ.", "As the Fermi level rises through the gap, the defect's charge goes from +3 to +1, then −1. (+3/+1) lies 0.12 eV above the valence-band top and 0.95 eV below the conduction-band bottom. It takes more than one electron at once (negative U), and there the charge +2 lies 0.26 eV higher. (+1/−1) lies 0.88 eV above the valence-band top and 0.19 eV below the conduction-band bottom. It takes more than one electron at once (negative U), and there the charge 0 lies 0.11 eV higher.", "Counting from the valence-band top, the study from r²SCAN+rVV10's energies, in the same gap, has (+1/−1) at 0.73 eV.", "At a charge of +3, its 4 nearest In (at first 2.55 Å away) move about 0.5 Å outwards. At a charge of +1, its 4 nearest In (at first 2.55 Å away) move by up to 0.3 Å outwards and 0.5 Å inwards. At a charge of −1, its 4 nearest In (at first 2.55 Å away) move by 0.2 to 0.5 Å inwards.", "That near the valence-band top, and at so high a charge, (+3/+1) may not lie in the gap at all, given the error of the correction for the cell's size.", "The remaining notes are on the crystal's structure and ground state.", "At its size, the gap in r²SCAN+rVV10 is typically 20 to 40% too narrow, by our tests, and can be under half the real one."]}, "run_times": {"this_property": ["Our DFT code, r²SCAN single point, 2 runs (12 atoms): 7 s (36 k-points) and 27 s (5×5×5 k-mesh) on 4 vCPUs.", "Our DFT code, r²SCAN single point with band energies, 2 runs (12 atoms): 12 s (4×4×4 k-mesh, bands at 4 k-points) and 39 s (80 k-points, bands at 129 k-points) on 4 vCPUs.", "Our DFT code, r²SCAN single point with band energies (12 atoms, 80 k-points, bands at 5 k-points): 8 s on 16 vCPUs (Intel Xeon).", "Our DFT code, HSE06 single point (12 atoms, 60 k-points): 3.5 min on 16 vCPUs (Intel Xeon).", "Our DFT code, r²SCAN DFPT Γ-point phonons, permittivity and Born charges with their ground state (12 atoms, 5×5×5 k-mesh, further k-points of its own for the field's response): 2.0 min on 16 vCPUs (AMD EPYC).", "pydefect, finite-size charge corrections, 31 runs: 2 to 3 s each on 4 vCPUs, summing to 77 s.", "Its runs, timed or not, include those on the perfect crystal, and the semilocal search for the defect's structures."]}}